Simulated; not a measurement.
{"material": "amorphous Al₂Sr₂O₅ on 4H-SiC", "family": "amorphous insulators on GaN and silicon carbide", "design": {"channel": "4H-SiC", "host": "Sr", "guest": "Al", "share": 0.5, "nitrogen": 0}, "what": "band alignment of amorphous Al₂Sr₂O₅ on 4H-SiC(0001)", "method": "The line-up is the mean of 10 stacks in r²SCAN, and the insulator's edges are the median of 6 vibrating cells in dielectric-dependent PBE0. All were quenched with the learned potential PET-MAD. The channel's edges are HSE06's, with spin–orbit coupling. The code is our DFT code, but for the channel's lattice and spin–orbit shift and the permittivity, which are VASP's. The interfaces are abrupt, with no interlayer. A stack has a gap if r²SCAN gives it over 0.3 eV at its one k-point. The others are averaged in, and the barriers are unsound if they are the majority. VASP is version 6.6.1, in our patched build r9 for the channel, and our patched build r10 for the permittivity. Stacks and cells of the glass are tested by their structures, with limits of our own, and those that fail are left out of the means. A stack fails if no chain of bonds leads through its insulator, if it holds a molecule of N₂, or if it partly crystallised. A cell of the glass fails for either of the last two reasons, and also counts as partly crystallised if neighbouring cations' bond-order vectors q₆ overlap by over 0.5 on average. One with a bond between two anions is also run in r²SCAN on 2×2×2 k-points, and fails unless it has a gap of at least 0.5 eV there. Any that fail several tests are counted under only one. The method's own check against measurements was made without these tests. PET-MAD gives forces in two ways, as the gradient of its energy and by a quicker direct prediction, which needn't agree with it. The glass alone was quenched with the gradient. The stacks, and the glasses in the method's own check against measurements, were quenched with the direct forces. On average, the middles of the stacks' films are 87% as dense as the glass. The optical permittivity is from r²SCAN in VASP.", "check_against_measurements": {"summary": "Barriers for holes were compared with 18 photoemission values from three groups, mostly of simple oxides on GaN. A change of insulator within one group's values was 0.63 eV off, against 1.03 eV for predicting no change, but among the metal oxides alone it was hardly better than predicting no change. Barriers for electrons failed the same check (1.6 eV off, no better than no change), and oxynitrides, the interface's own dipole and the other properties are unchecked.", "properties": {"barrier for holes": {"bar": "missed, with an error in a change of 0.63 eV, where 0.5 was allowed and predicting no change gives 1.03", "least_change_taken_as_resolved": "0.65 eV"}}, "failed": {"barrier for electrons": "an error in a change of 1.63 eV, against a bar of 0.50 and 1.60 for predicting no change"}}, "known_limit": "Against 12 measured cases on GaN and SiC, ten of this method's conduction edges were within about 0.8 eV, as often high as low. MgO's was about 3 eV too low, and that of an oxide of Al and Ti 1.5 eV too high. So a change in the barrier for electrons between insulators was no better than predicting none.", "caveats": ["By our own rule, a cell is partly crystallised if its cations' strongest Bragg peak is over half a perfect crystal's. Glassy ones have 0.15 to 0.4 of it, and some lie between.", "The hybrid's gaps of these glasses can miss those of real films by about 2 eV either way. Silica's is 9.9 eV against a measured 8.9 (Afanas'ev and Stesmans, 2000), and MgO's barriers on GaN are 2.3 eV for holes and 0.1 for electrons, against a measured 1.2 and 2.8 (Supardan and colleagues, 2019)."], "against_photoemission": "This very pair wasn't compared. In the check's Al₂O₃ on 4H-SiC, the insulator's conduction edge over the channel's valence edge is 0.82 eV below one group's measured value, and the barrier for holes is 0.71 eV above one group's measured value. In the check's Al₂Hf₂O₇ on 4H-SiC, the insulator's conduction edge over the channel's valence edge is 0.24 eV below one group's measured value, and the barrier for holes is 1.01 eV above one group's measured value. This design may miss by another amount.", "percent_of_stacks_with_a_gap": 90.0, "channel_gap_ev": 3.137, "values": {"electron_barrier_ev": 0.705, "hole_barrier_ev": 2.283, "insulator_gap_ev": 6.126, "density_g_cm3": 3.651, "optical_permittivity": 2.819}, "standard_errors_of_sampling": {"electron_barrier_ev": 0.256, "hole_barrier_ev": 0.249, "insulator_gap_ev": 0.089, "density_g_cm3": 0.038, "optical_permittivity": 0.02}, "tests_of_the_structures": {"stacks": {"calculated": 10, "passed": 10}, "cells_of_the_glass": {"calculated": 6, "passed": 6}}, "definitions": "The barrier for holes is the channel's valence edge less the insulator's, and that for electrons is the insulator's conduction edge less the channel's. By our own rule, the glass's valence edge passes over one filled level for every 20 anions, which in oxides usually puts it 0.2 to 0.7 eV under the highest, and with nitrogen can put it further. Its conduction edge passes over up to as many empty levels that are spread over fewer than ten atoms.", "run_times": ["r²SCAN and HSE06 on the channel's crystal in our DFT code (8 atoms): 8 s on 16 vCPUs (Intel Xeon).", "melt and quench of the insulator on the channel with PET-MAD, 10 runs (288 atoms): 897 to 3,015 s each on 16 vCPUs (AMD EPYC, Intel Xeon).", "r²SCAN relaxation of the stack in our DFT code, 10 runs (384 atoms): 194 to 441 s each on 16 vCPUs (AMD EPYC, Intel Xeon).", "melt, quench and vibrations of the glass with PET-MAD, on its energy's gradient, 6 runs (108 atoms): 2,146 to 4,028 s each on 4 vCPUs (AMD EPYC, Intel Xeon).", "r²SCAN relaxation of the glass in our DFT code, 6 runs (108 atoms): 80 to 471 s each on 16 vCPUs (AMD EPYC, Intel Xeon).", "levels of the glass in our DFT code, once with HSE06 and twice with dielectric-dependent PBE0, 6 runs (108 atoms): 180 to 767 s each on 16 vCPUs (AMD EPYC, Intel Xeon)."]}